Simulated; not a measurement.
{"formula": "Cs2PbNiBr6", "space_group": "Fm-3m", "property": "band gap", "method": {"name": "HSE06, without phonons or spin–orbit coupling, but for the values that name the coupling", "program": "dft", "known_error": "In our tests on 44 magnetic insulators of 3d metals, HSE06 missed the measured gap, mostly an edge of absorption, by 0.7 eV on average, and was usually too wide."}, "notes": ["Whether the gap is direct is judged in the zone of the magnetic cell, which is twice as large as the crystal's primitive cell and folds its bands.", "Excitations within a partly filled d shell can absorb light far below this gap.", "That is with the moments along c, and is only an estimate, since a magnet's band edges may be other states in the two methods.", "The remaining notes are on the crystal's structure and ground state.", "r²SCAN+U+rVV10 can choose the wrong magnetic order, or give one to a crystal that really has none."], "values": {"band_gap_eV": 2.7, "gap_type": "indirect", "least_direct_gap_eV": 2.83, "band_gap_with_spin_orbit_eV": 2.55, "sizes_of_the_largest_moments_within_atomic_spheres_μB": {"Ni": 1.63}}, "structure": {"cell": {"a": 11.022}, "sites": [["Cs", "8c", 0.25, 0.25, 0.25], ["Pb", "4a", 0, 0, 0], ["Ni", "4b", 0.5, 0.5, 0.5], ["Br", "24e", 0.2674, 0, 0]], "relaxed_in": "r²SCAN+U+rVV10 (U = 2.4 eV on Ni)", "starting_structure": "a calculated one from the Alexandria database"}, "ground_state": {"method": "r²SCAN+U+rVV10", "program": "dft", "energy_above_hull_meV_per_atom": 34, "band_gap_eV": 2.08, "band_gap_with_spin_orbit_eV": 1.92, "magnetic_order": "antiferromagnetic"}, "notes_on_the_results": {"notes": ["The gap with spin–orbit coupling is HSE06's, less the 0.15 eV that the coupling takes from the gap in r²SCAN+U+rVV10 on this structure."]}, "run_times": {"this_property": ["HSE06 single point with band energies (20 atoms, 16 k-points, bands at 3 k-points, spin-polarised): 95 s on 16 vCPUs (Intel Xeon)."]}}